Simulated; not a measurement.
{"formula": "Sr2ZnSbP", "space_group": "P2_1/m", "property": "point defect", "of": {"defect": "Zn vacancy"}, "method": {"name": "r²SCAN+rVV10 supercell at one k-point, searched from several starting structures in PBEsol, corrected for its size, and set against HSE06's band edges", "program": "VASP 6.6.1, with our DFT code for the band edges and the permittivity, and pydefect 0.10.1 for the correction", "known_error": "This sort of defect wasn't checked systematically, but donors' levels deeper than 0.1 eV were 0.4 eV from measured ones on average, and anion vacancies' 0.6 eV, and localised holes were up to 0.8 eV too deep; formation energies were 0.5 eV off for Schottky and Frenkel pairs, nearly all in halides, and a like calculation of neutral oxygen vacancies was 0.8 eV off."}, "notes": ["Charges from +2 to −2 were calculated, in a supercell of 50 atoms whose images lie 11.1 Å apart. There, at one mean-value k-point, away from Γ, VASP relaxed 30 defect structures with PBEsol, and then, with r²SCAN+rVV10, the best at each charge that the defect held. A relaxation stops, often at its first step in the second functional, once it is predicted to gain under 4 meV more in the first or 8 meV in the second, and that gain is counted. One that runs out of steps may have up to 50 meV left. The size correction (after Kumagai and Oba) uses a static permittivity of 12.8 to 18.1 by axis.", "The remaining notes are on the crystal's structure and ground state.", "Without spin–orbit coupling, a narrow gap in r²SCAN+rVV10 of a compound of Sb, Te, Hg or Tl can be too wide as well as too narrow."], "caution": "Some of these results are doubtful; see the notes after them.", "structure": {"cell": {"a": 7.528, "b": 4.423, "c": 9.309, "beta": 106.76}, "sites": [["Sr", "2e", 0.1894, 0.25, 0.3951], ["Sr", "2e", 0.2263, 0.25, 0.9698], ["Zn", "2e", 0.5143, 0.25, 0.7379], ["Sb", "2e", 0.6901, 0.25, 0.3018], ["P", "2e", 0.8259, 0.25, 0.8234]], "relaxed_in": "r²SCAN+rVV10", "starting_structure": "a calculated one from the Alexandria database"}, "values": {"host_band_gap_eV": 0.99, "stable_charges": [2, 0, -1, -2], "further_charges_may_be_stable": true, "transition_levels": [{"charges": "+2/0", "above_valence_band_eV": 0.01, "below_conduction_band_eV": 0.99}, {"charges": "0/-1", "above_valence_band_eV": 0.27, "below_conduction_band_eV": 0.73}, {"charges": "-1/-2", "above_valence_band_eV": 0.46, "below_conduction_band_eV": 0.54, "kind": "hole localised at the defect"}], "formation_energy_with_fermi_level_at_valence_band_top_eV": {"+2": 1.54, "+1": 1.58, "0": 1.55, "-1": 1.81, "-2": 2.27}, "formation_energy_with_fermi_level_in_mid_gap_eV": 1.28, "growth_for_these_energies": {"favours_the_defect": "most", "chemical_potentials_from_elements_at_0_K_eV": {"Zn": -0.3}, "in_equilibrium_with": ["the phases into which the crystal would decompose, in its place", "solid Sr₂ZnP₂ from Alexandria", "solid Sr₂ZnSb₂ (structure by analogy)", "solid Sr₅Sb₄ (structure by analogy)", "solid SrZn₂P₂ from the Materials Project"]}, "opposite_growth": {"chemical_potentials_from_elements_at_0_K_eV": {"Zn": -0.12}, "in_equilibrium_with": ["the phases into which the crystal would decompose, in its place", "solid Sr₂ZnP₂ from Alexandria", "solid SrZn₂P₂ from the Materials Project", "solid Sr₄Zn₅₁ from the Materials Project"], "adds_to_formation_energy_eV": 0.18}, "unpaired_electrons": {"+2": 0, "0": 0, "-1": 1, "-2": 0}}, "ground_state": {"method": "r²SCAN+rVV10", "program": "our DFT code", "energy_above_hull_meV_per_atom": 9, "magnetic_order": "none"}, "notes_on_the_results": {"notes": ["Aligned by the mean electrostatic potential, HSE06's valence-band top lies 0.22 eV below r²SCAN+rVV10's, and its conduction-band bottom 0.13 eV above r²SCAN+rVV10's, whose gap is 0.65 eV with the supercell's settings. These values leave out spin–orbit coupling, which narrows the ground state's gap by 0.03 eV. Unless it is said below, a deep level stays put while those edges move, so its depth changes by that edge's shift.", "The level (+2/0) takes more than one electron at once, but there the charge +1 lies 0.04 eV higher, so near that a negative U isn't shown. At the level (−1/−2) the hole is localised on a single P (one with 5 Sr neighbours). Its energy is taken from the orbital that it empties, in the distorted cell with that orbital filled, since r²SCAN would spread it out, and moves with the valence-band top from r²SCAN to HSE06. In our tests holes that spread this far over their neighbours came out 0.2 to 0.3 eV too deep in a cell of the usual size.", "At a charge of −2, its nearest P (at first 2.25 Å away) moves by under 0.05 Å on average, and its 2 nearest Sb (at first 2.66 Å away) move about 0.1 Å outwards. At a charge of 0, one Sb atom nearby moves 1.0 Å towards the site, and then has 1 Zn at 2.68 Å, 1 P at 2.69 Å and 4 Sr at 3.47 to 3.52 Å. At a charge of +2, one P atom nearby moves 1.9 Å, into the empty site, and then has 2 Sb at 2.68 Å. At a charge of −1 the defect has the localised hole. 45% of its orbital is on one P, with 20% in all on two Sb and 8% on one Sr nearby. The P's 5 bonds to Sr, of 2.89 to 2.94 Å, lengthen by 0.06 Å.", "These energies put the crystal 9 meV per atom above its competing phases of other formulas, which is within the functional's error, so it is taken as level with them, which narrows the chemical potentials' range or fixes them.", "The following capture's numbers are only for information, and aren't settled, since the carrier is loosely trapped, and in GaN such a one's emission came out 0.8 eV too low. At a charge of −1 the defect can capture an electron from the conduction-band bottom, which frees 0.54 eV. The atoms then move, by 3.2 amu^½ Å in mass-weighted distance, and give 0.22 eV to phonons, so the emission peaks at 0.32 eV. Of that relaxation, 0.08 eV is the correction for the cell's size, mostly for the ions' polarisation beyond it. The motion and its forces are only those within the cell. By the forces that set off that motion, the phonons' mean energy is 17 meV, and so the Huang–Rhys factor is 13. That makes the band 0.14 eV wide at half its height in the cold, and 0.25 eV at 300 K. The two states' parabolas cross 0.12 eV up, which is the classical barrier to capture without light. Any error in HSE06's gap passes into these energies.", "At a charge of 0 or above, the vacancy's holes can bond the anions around it in many ways. So further starting structures brought those anions together, or moved one towards the empty site. The most promising new structures, if any, were also relaxed in r²SCAN+rVV10, and count where it finds them clearly lower. A still lower one isn't ruled out. That near the valence-band top, and at so high a charge, (+2/0) may not lie in the gap at all, given the error of the correction for the cell's size.", "The level (+2/0) lies inside r²SCAN's own valence band, and would leave the gap if it moved with that edge to HSE06's. The charge −1 is stable by only 0.10 eV, which is within this method's error, so it may not be stable at all. Only the nearest neighbours are listed, so longer bonds may be left out."]}, "run_times": {"this_property": ["Our DFT code, r²SCAN single point, 2 runs (10 atoms): 16 s (36 k-points) and 20 s (140 k-points) on 4 vCPUs (AMD EPYC).", "Our DFT code, r²SCAN single point with band energies (10 atoms, 72 k-points, bands at 134 k-points): 14 s on 16 vCPUs (AMD EPYC).", "Our DFT code, r²SCAN single point with band energies, 2 runs (10 atoms, 72 k-points): 12 s (bands at 16 k-points) and 14 s (bands at 15 k-points) on 4 vCPUs (AMD EPYC).", "Our DFT code, HSE06 single point with band energies (10 atoms, 48 k-points, bands at 1 k-point): 1.7 min on 16 vCPUs (Intel Xeon).", "Our DFT code, r²SCAN single point with band energies (10 atoms, 72 k-points, bands at 4 k-points): 16 s on 4 vCPUs (Intel Xeon).", "Our DFT code, r²SCAN DFPT Γ-point phonons, permittivity and Born charges with their ground state (10 atoms, 72 k-points, 216-point k-mesh for the density and further k-points of its own for the field's response): 2.6 min on 16 vCPUs (Intel Xeon).", "pydefect, finite-size charge corrections, 28 runs: 1 to 4 s each on 4 vCPUs (AMD EPYC), summing to 62 s.", "Its runs, timed or not, include those on the perfect crystal, and any on an element, but not those behind its hull of competing phases."]}}